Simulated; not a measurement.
{"formula": "Sr2MnPt3Ga4", "space_group": "P-4m2", "property": "orbital make-up of the electronic states", "method": {"name": "r²SCAN, with Löwdin's projections of the states", "program": "our DFT code", "known_error": "In our tests on 61 crystals, our DFT code and VASP agreed within 0.05 eV on a centre and 1 point on a share nine times in ten, but another choice of orbitals often changes a share by 10 to 60% of itself, and typically moves a centre by 0.1 eV, or by 0.3 for an early metal's d and 0.7 for a metal's p."}, "notes": ["Our DFT code projects the states on free atoms' orbitals, made orthogonal by Löwdin's method, and our own script averages over energy, so counts and shares are approximate.", "A shell's centre is the mean energy of the middle 80% of its filled states, over all its element's atoms, and its marks are the means around their 10% and 90% points. Its count includes its share of the bonds, so a formally empty shell has one too.", "Energies are from the Fermi level, and states are counted down to −12 eV, or −17 for Ga 4s and Ga 4p. A shell may have gaps between its marks, so its centre is a mean and needn't be a level. Weight in a distant band can pull a mark far out, and the centre too.", "Densities of states are of both spins, and are converged to about 5%, except beside narrow peaks and in dips. Those at the Fermi level are averaged over about 0.1 eV, so beside a steep edge they take in its tail.", "The rest of the states lies in shells that aren't named, such as most elements' outer s, or in no orbital, as between the atoms. Most metals' empty p shells aren't projected on, so their neighbours' counts and shares take in part of that weight.", "The empty d shell of Sr is projected on for the shares, and not for the counts.", "The d shell of Sr is wide enough to take in part of the neighbours' states, so its weight at the Fermi level can be too high.", "These states are calculated without spin–orbit coupling, which would split Pt 5d.", "The remaining notes are on the crystal's structure and ground state.", "r²SCAN can give a metal moments that are too large, or that the real one lacks, and can choose the wrong order."], "caution": "The crystal's structure or ground state is in some doubt; see the notes after the results.", "values": {"filled_shells": {"Mn 3d": {"electrons_per_atom": 5.5, "centre_eV": -3.27, "lower_mark_eV": -4.4, "upper_mark_eV": -1.4}, "Pt 5d": {"electrons_per_atom": 9.1, "centre_eV": -3.5, "lower_mark_eV": -4.9, "upper_mark_eV": -2.1}, "Ga 4s": {"electrons_per_atom": 1.4, "centre_eV": -6.55, "lower_mark_eV": -8.8, "upper_mark_eV": -1.5}, "Ga 4p": {"electrons_per_atom": 2.4, "centre_eV": -2.96, "lower_mark_eV": -6.3, "upper_mark_eV": -0.4}}, "states_at_the_fermi_level_per_eV_per_atom": 0.51, "mean_states_per_eV_per_atom_in_ranges_from_the_fermi_level": {"−1.5 to 0 eV": 0.44, "−0.3 to 0 eV": 0.52, "0 to 0.3 eV": 0.52, "0 to 1.5 eV": 0.49}, "shares_at_the_fermi_level_percent": {"Ga 4p": 42, "Sr 4d": 19, "Pt 5d": 17, "Mn 3d": 11, "Ga 4s": 4, "the rest": 8}, "states_at_the_fermi_level_per_eV_per_atom_of_its_element": {"Sr 4d": 0.48, "Mn 3d": 0.57, "Pt 5d": 0.28, "Ga 4s": 0.058, "Ga 4p": 0.53}}, "structure": {"cell": {"a": 4.3, "c": 10.756}, "sites": [["Sr", "2g", 0, 0.5, 0.2525], ["Mn", "1a", 0, 0, 0], ["Pt", "1b", 0.5, 0.5, 0], ["Pt", "2g", 0, 0.5, 0.6275], ["Ga", "1c", 0.5, 0.5, 0.5], ["Ga", "1d", 0, 0, 0.5], ["Ga", "2g", 0, 0.5, 0.8661]], "relaxed_in": "r²SCAN", "starting_structure": "a calculated one from the Alexandria database"}, "ground_state": {"method": "r²SCAN", "program": "our DFT code", "energy_above_hull_meV_per_atom": 32, "magnetic_order": "antiferromagnetic"}, "notes_on_the_results": {"notes": ["Within 1.5 eV of the Fermi level the density of states, per eV and atom and averaged over about 0.1 eV, is highest (0.59) at +0.40 eV. Within 1.5 eV of the Fermi level it is lowest (0.29) at the lower end of that range.", "The remaining notes are on the crystal's structure and ground state.", "In its magnetic order, a distortion shifts atoms by up to 0.01 Å, which is averaged out in the structure that is given."]}, "run_times": {"this_property": ["Our DFT code, r²SCAN single point with density of states, 2 runs (20 atoms, 200 k-points, 1,215-point k-mesh for the density of states, spin-polarised): 4.2 to 4.7 min each on 16 vCPUs (AMD EPYC).", "Of these, the runs added for the analysis of the shells (methods run: r²SCAN) used 75 vCPU-minutes.", "Of these, the runs added for the analysis of the Fermi level (methods run: r²SCAN) used 67 vCPU-minutes.", "A calculation may also rest on runs that weren't added for it."]}}